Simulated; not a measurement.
{"formula": "Ca2CoH5", "space_group": "I4mm", "property": "relaxed structure and formation energy", "method": {"name": "r²SCAN", "program": "dft", "known_error": "On compounds other than oxides and halides in our tests, it missed measured formation enthalpies by 0.06 eV per atom and volumes by 1.6% on average. Its competing phases and elements may have used any of our builds. Put on one zero, their energies agreed within 0.13 meV per atom in nine of ten, but about one magnetic run in fifty ended in another state."}, "notes": ["A learned potential took the relaxation's first steps, and DFT finished it. No distortion of lower symmetry was looked for, except any that an order of spins or orbitals brings, so the crystal may be unstable against one.", "The hull is built from a list of measured and predicted phases of these elements, in the same method. Most of those were relaxed by a learned potential and then loosely by DFT, which in a few left the potential's cell as it was.", "In our tests the cohesive energies of 22 transition metals missed by 0.4 eV per atom on average, and a compound carries its elements' errors in proportion.", "The formation energy leaves out zero-point energy, which matters with so much hydrogen.", "A label such as H1 counts that element's sites, in the structure's order.", "The formation energy is relative to fcc Ca, ferromagnetic fcc Co (lower in r²SCAN than its usual form) and H₂ molecules.", "r²SCAN puts the magnetic metals Cr, Fe and Co too low in energy beside many of their compounds, so this crystal's energy above the hull may be too high."], "caution": "Some of these results are doubtful; see the notes after them.", "structure": {"cell": {"a": 4.911, "c": 7.104}, "sites": [["Ca", "4b", 0, 0.5, 0], ["Co", "2a", 0, 0, 0.2386], ["H", "2a", 0, 0, 0.0112], ["H", "8c", 0.2226, 0.2226, 0.2562]], "relaxed_in": "r²SCAN", "before_relaxation": {"source": "a calculated one, made by putting other elements into a structure from the Materials Project or the Crystallography Open Database and relaxing it with the learned potential PET-OMat", "space_group": "I4mm", "cell": {"a": 4.926, "c": 7.131}, "sites": [["Ca", "4b", 0, 0.5, 0], ["Co", "2a", 0, 0, 0.2403], ["H", "2a", 0, 0, 0.0115], ["H", "8c", 0.2248, 0.2248, 0.2566]]}}, "values": {"formation_energy_eV_per_atom": -0.558, "energy_above_hull_meV_per_atom": 21, "cohesive_energy_eV_per_atom": 3.13, "band_gap_eV": 0.48, "gap_is_direct": true, "least_direct_gap_eV": 0.48, "density_g_per_cm3": 2.79, "volume_Å3_per_atom": 10.71, "magnetic_order": "none", "dimensions_of_bonding": 3, "is_polar": true, "nearest_neighbours_Å": {"Co–H": 1.55, "Ca–H": 2.46}, "neighbours": {"Ca": "10 H (6 at 2.46 and 4 at 2.52 Å)", "Co": "5 H (4 at 1.55 and 1 at 1.62 Å) [CoH₅ square pyramid]", "H1": "1 Co at 1.62 Å and 4 Ca at 2.46 Å", "H2": "1 Co at 1.55 Å and 4 Ca (2 at 2.46 and 2 at 2.52 Å)"}, "shortest_distances_of_other_pairs_Å": {"Ca–Co": 2.98, "Ca–Ca": 3.47}, "lowest_mixture_of_other_formulas": [{"formula": "Ca2CoH6", "space_group": "Fm-3m", "share_of_atoms": 0.562, "formation_energy_eV_per_atom": -0.581, "structure_is_by_analogy": true}, {"formula": "CaH2", "space_group": "Pnma", "share_of_atoms": 0.375, "formation_energy_eV_per_atom": -0.673, "structure_is_from": "the Materials Project"}, {"formula": "Co", "share_of_atoms": 0.062}], "energy_above_that_mixture_meV_per_atom": 21}, "notes_on_the_results": {"notes": ["With a gap as narrow as this crystal's, r²SCAN can put the wrong valley lowest, as it does in Ge.", "Through its 10 H, Ca shares faces with 6 Ca and 2 Co, edges with 2 Co, and corners with 10 Ca. Through its 5 H, Co shares faces with 4 Ca, and edges with 4 Ca.", "Another structure of this formula, one built by analogy with a form of Mg₂CoH₅, in space group P4/nmm, is level with the crystal, and has nearly the same volume.", "No moments survive from a start with parallel spins.", "The band gap is direct, at the zone-boundary point k = (0.5, 0.5, 0). Here k is in the reciprocal axes of the conventional cell.", "In r²SCAN, a gap as narrow as this crystal's is often half the real one, or less."]}, "run_times": {"relaxation_and_ground_state": ["r²SCAN single point, 3 runs (8 atoms): from 8 s (5×5×5 k-mesh, spin-polarised) to 12 s (432 k-points) on 4 vCPUs (Intel Xeon), summing to 30 s.", "r²SCAN relaxation (8 atoms, 200 k-points, 6 steps): 10 s on 4 vCPUs (Intel Xeon).", "r²SCAN single point with band energies, 3 runs (8 atoms, 245 k-points): from 8 s (bands at 13 k-points) to 17 s (bands at 145 k-points) on 4 vCPUs (Intel Xeon), summing to 34 s.", "Together these used 4.9 vCPU-minutes."]}}